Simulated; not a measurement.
{"formula": "AgCu2TiS4", "space_group": "I-42m", "property": "optical response and colour of a metal", "method": {"name": "r²SCAN", "program": "dft", "known_error": "In our tests on 21 metals, its reflectance near 633 nm missed the measured one by 4 percentage points in the median, but by 19 to 28 in copper, TiN and AuAl₂, and in an earlier test by 38 in VN."}, "notes": ["The spectrum is that of independent particles, without local fields or spin–orbit coupling. The free electrons' damping isn't calculated, but taken as 0.1 eV. The transitions between bands are smeared by 0.1 eV, and their lifetimes, which would smooth peaks and dips, are left out.", "A reflectance is a flat surface's at normal incidence, and the colour is that of its mirror reflection in daylight. They and ε are means over polarisations. The film is free-standing and has that mean ε, and the sunlight is AM1.5G. The sphere is far smaller than the wavelength, and a value for a range is a mean over photon energy.", "r²SCAN puts the filled d bands of Cu too high, so any transitions from them begin too low, in a true metal by some tenths of an eV. These are the figures of the magnetic order that is given, and can change much with that order. The plasma energy and colour can be far off if the moments are false.", "The lowest plasmon is taken as the first energy at which ε₁ rises through zero with an ε₂ under 2, or under 5 if that zero is sharp. The strongest peak of energy loss can lie far higher. Over 8 eV ε₁ often grazes zero, so the plasmon can be many eV wide, and another zero could have counted. Its energy hasn't been tested against measurement."], "caution": "The crystal's structure or ground state is in some doubt; see the notes after the results.", "structure": {"cell": {"a": 5.423, "c": 10.731}, "sites": [["Ag", "2a", 0, 0, 0], ["Cu", "4d", 0, 0.5, 0.25], ["Ti", "2b", 0, 0, 0.5], ["S", "8i", 0.2315, 0.2315, 0.366]], "relaxed_in": "r²SCAN", "starting_structure": "a calculated one from the Alexandria database"}, "values": {"unscreened_plasma_energy_of_free_electrons_eV": 1.59, "polarisation_of_plasmon_and_onset": "none, as they are those of the mean ε", "lowest_plasmon_eV": 17.9, "interband_onset_eV": null, "reflectance_percent": {"450 nm": 39, "550 nm": 31, "633 nm": 33, "650 nm": 33}, "permittivity_at_633_nm": {"ε1": 11, "ε2": 7.0}, "interband_ε2": {"0.5 eV": 15, "0.75 eV": 12, "1 eV": 5.2, "1.25 eV": 3.1, "1.5 eV": 2.2, "2 eV": 7.4, "3 eV": 13, "5 eV": 2.9}, "colour_CIELAB": {"L*": 63, "a*": 6, "b*": -9, "C*": 11}, "sunlight_absorbed_by_an_opaque_piece_percent": 68, "daylight_through_a_10_nm_film_percent": 47, "width_of_hyperbolic_range_eV": 0.0, "absorption_of_a_small_sphere_in_water_um2_per_um3": {"400 to 700 nm": 10, "700 to 1350 nm": 6.3}, "mean_interband_ε2_from_800_to_2500_nm": 7.0}, "ground_state": {"method": "r²SCAN", "program": "dft", "energy_above_hull_meV_per_atom": 52, "magnetic_order": "ferromagnetic"}, "notes_on_the_results": {"notes": ["The mean ε₁ first rises through zero at 0.98 eV, but with an ε₂ of 5.8 that is too damped to count as a plasmon. The lowest zero that is sharp, or has little loss, is the plasmon at 17.90 eV. By axis, the lowest plasmons are: none under 8 eV (a zero at 1.05 eV is too damped) across c and 4.02 eV (a zero at 0.93 eV is too damped) along c.", "Up to 8 eV, the mean ε₂ of the transitions between bands has local peaks of 13 at 2.9 eV and 6.2 at 6.5 eV. It is already over 1 at 0.3 eV, the lowest energy that is looked at, so no onset is given. A clear window, in which it stays under 1 just above the plasmon, is looked for only where the plasmon lies under 5 eV.", "At 633 nm, depending on the polarisation, it reflects 32% across c and 36% along c, a contrast of 4 points.", "Between 0.5 and 5 eV, a small sphere of it in water absorbs with its most prominent peak at 3.88 eV, where its cross-section for each volume is 63 μm² per μm³ and ε is −1.6 + 3.5i for the polarisation that absorbs most. The sphere's plasmon needs ε₁ near −3.5 and a small ε₂.", "From 3.06 eV to 3.47 eV, ε₁ is negative for one polarisation and positive for another, and that is the widest of several such stretches. But to count as hyperbolic it has to be larger in size than ε₂ in both, and no such range is 0.05 eV wide. Within that stretch it comes nearest at 3.18 eV, where ε is 1.7 + 10i across c and −2.0 + 12i along c.", "The remaining notes are on the crystal's structure and ground state.", "DFT often gives a metal weak moments that the real one lacks, so this one's may not be real."]}, "run_times": {"this_property": ["r²SCAN single point with independent-particle optics (8 atoms, 600 k-points, 98 bands, k·p interpolation between the k-points, spin-polarised): 2.8 min on 4 vCPUs (AMD EPYC)."]}}